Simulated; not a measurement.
{"formula": "CuSnP", "space_group": "P-6m2", "property": "plasma frequency and Fermi velocity", "method": {"name": "r²SCAN", "program": "The DFT code and BoltzTraP2 26.3.1", "known_error": "In our tests on 28 metals, its plasma frequencies missed the measured ones by 13% in the median and were mostly too high, most of all in the magnets Fe and FeSn, at 1.7 and 2.6 times the measured."}, "notes": ["BoltzTraP2 interpolated the bands from 297 irreducible k-points. The sums over the Fermi surface are at 300 K, without spin–orbit coupling. The plasma frequency is Drude's, unscreened. All electrons are taken to have one mean free path λ, which isn't calculated. Correlations that make electrons heavier are left out.", "The remaining notes are on the crystal's structure and ground state.", "r²SCAN puts grey tin, the reference for Sn, about 0.1 eV per atom too far below white tin, the metal (against the real difference in Mehl et al., arXiv:2010.07168). So a metal's formation energy can be about 0.1 eV too high for each Sn atom, as our fit to measured intermetallics also finds, with a wide scatter. That changes its energy above the hull only where elemental Sn is a competing phase."], "values": {"plasma_frequency_eV": 5.34, "rms_fermi_velocity_1e5_m_per_s": 9.46, "resistivity_times_mean_free_path_1e-16_ohm_m2": 17.1, "lowest_plasma_frequency_eV": 4.42, "highest_plasma_frequency_eV": 5.75, "resistivity_times_mean_free_path_along_best_axis_1e-16_ohm_m2": 14.5, "resistivity_times_mean_free_path_along_worst_axis_1e-16_ohm_m2": 27.0}, "structure": {"cell": {"a": 3.939, "c": 4.226}, "sites": [["Cu", "1a", 0, 0, 0], ["Sn", "1d", "1/3", "2/3", 0.5], ["P", "1e", "2/3", "1/3", 0]], "relaxed_in": "r²SCAN", "starting_structure": "a calculated one from the Alexandria database"}, "ground_state": {"method": "r²SCAN", "program": "dft", "energy_above_hull_meV_per_atom": 181, "magnetic_order": "none"}, "notes_on_the_results": {"notes": ["The plasma frequency is 5.75 eV in the ab plane and 4.42 along c, with a root mean square of 5.34. On their own k-mesh, these sums have 0.23 states per eV and atom at the Fermi level.", "The resistivity times λ is 14.5 × 10⁻¹⁶ Ω m² in the ab plane and 27.0 along c, with a harmonic mean of 17.1."]}, "run_times": {"this_property": ["r²SCAN single point with band energies, 3 runs (3 atoms, 900 k-points): from 8 s (bands at 114 k-points) to 10 s (bands at 320 k-points) on 4 vCPUs (AMD EPYC), summing to 27 s.", "BoltzTraP2, band interpolation and Boltzmann transport, 2 runs (3 atoms, 4 bands): 9 s (297 irreducible k-points) and 14 s (114 irreducible k-points) on 4 vCPUs (Intel Xeon).", "Together these used 3.3 vCPU-minutes."]}}